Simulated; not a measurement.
{"formula": "MoTe2O7", "space_group": "P2_1/c", "property": "band gap under pressure", "method": {"name": "r²SCAN, from cells of slightly less and more volume with the shape and atoms relaxed, at 0 K", "program": "dft", "known_error": "In our tests of r²SCAN on nine mostly stiff crystals without moments, the gap's dE/d ln V was on average 1.0 eV from the measured one and its dE/dP 7 meV per GPa, though a soft crystal's error per GPa can be many times that."}, "notes": ["The slopes leave out spin–orbit coupling, which can change them.", "The remaining notes are on the crystal's structure and ground state.", "In a wide-gap oxide of Ti, V, Nb, Ta, Mo or W, the gap in r²SCAN is typically 0 to 15% below the measured edge of absorption, by our tests."], "caution": "Some of these results are doubtful; see the notes after them.", "structure": {"cell": {"a": 4.32, "b": 8.768, "c": 15.916, "beta": 95.76}, "sites": [["Mo", "4e", 0.1236, 0.1348, 0.0679], ["Te", "4e", 0.1597, 0.5379, 0.7747], ["Te", "4e", 0.3007, 0.7008, 0.1096], ["O", "4e", 0.0302, 0.6053, 0.55], ["O", "4e", 0.0333, 0.1742, 0.5635], ["O", "4e", 0.0604, 0.1016, 0.1845], ["O", "4e", 0.0939, 0.1461, 0.356], ["O", "4e", 0.4212, 0.6579, 0.6945], ["O", "4e", 0.4267, 0.5256, 0.1898], ["O", "4e", 0.4808, 0.6267, 0.4322]], "relaxed_in": "r²SCAN", "starting_structure": "a measured one from the Crystallography Open Database"}, "values": {"gap_slope_with_pressure_meV_per_GPa": -49.8, "gap_slope_with_log_volume_eV": 1.31, "least_direct_gap_slope_with_log_volume_eV": 0.93, "hydrostatic_bulk_modulus_GPa": 26.3}, "ground_state": {"method": "r²SCAN", "program": "dft", "energy_above_hull_meV_per_atom": 0, "band_gap_eV": 3.16, "band_gap_with_spin_orbit_eV": 3.14, "magnetic_order": "none"}, "notes_on_the_results": {"notes": ["With 2% less and more volume (steps of 0.02 in ln V), and the shape and atoms relaxed, the pressure changes by +0.58 and −0.48 GPa, which is a bulk modulus of 26.3 GPa. Each 1% of volume changes a by 0.40%, b by 0.54% and c by 0.08%, and the angles too.", "The r²SCAN gap changes by −25 meV when squeezed and by +27 meV when stretched, so dE/d ln V is 1.31 eV and dE/dP is −49.8 meV per GPa.", "The least direct gap changes by −18 meV when squeezed and by +19 meV when stretched, so its dE/d ln V is 0.93 eV and its dE/dP is −35.6 meV per GPa.", "A slope of under 1 eV in the volume is within the method's error, so even its sign is unsure."]}, "run_times": {"this_property": ["r²SCAN relaxation in a fixed cell, 7 runs (40 atoms, 72 k-points): from 48 s (5 steps) to 2.0 min (8 steps) on 16 vCPUs (AMD EPYC), summing to 10 min.", "r²SCAN single point with band energies, 3 runs (40 atoms, 16 k-points): from 28 s (bands at 48 k-points) to 33 s (bands at 47 k-points) on 16 vCPUs (AMD EPYC), summing to 91 s.", "Together these used 3.1 vCPU-hours."]}}